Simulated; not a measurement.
{"formula": "Cs2HgSn3S8", "space_group": "P2_12_12_1", "property": "an insulator's band gap by Slater's half-occupation idea, a semilocal stand-in for GW", "method": {"name": "the DFT-1/2 method, starting from the crystal as relaxed in r²SCAN+rVV10", "program": "VASP 6.6.1; Quantum ESPRESSO 7.5 for the free atoms' tabulated potentials", "run_in": "PBEsol-1/2", "in_general": "Ferreira, Marques and Teles's method (2008) adds to PBEsol the change in an atom's potential on losing half an electron, cut off to give the widest gap. It is self-consistent, without spin–orbit coupling. Against Tran and Blaha's measured gaps (2017), ours average 0.3 eV too wide for 32 semiconductors (at worst 1.0), and too narrow for five wide-gap oxides (0.5), seven wide-gap halides (1.0), and copper(I) oxide and halides (0.9). Quantum ESPRESSO's atomic code gives that change in the potential, and VASP the levels. Our own scripts trim the change, add it to the PAW data, choose the shells and radii, and find the band edges.", "caveats": ["Its base functional and its rule for d shells were kept here partly because the alternatives overshot measured gaps further, and this crystal may have been among those compared."]}, "caution": "Some of these results are doubtful; see the notes after them.", "values": {"band_gap_in_PBEsol-1/2_in_eV": 2.35, "excess_of_the_least_direct_gap_over_the_band_gap_in_PBEsol-1/2_in_eV": 0}, "structure": {"cell": {"a": 7.676, "b": 12.216, "c": 17.966}, "sites": [["Cs", "4a", 0.2353, 0.1836, 0.1594], ["Cs", "4a", 0.2468, 0.1297, 0.5515], ["Hg", "4a", 0.0262, 0.9956, 0.3488], ["Sn", "4a", 0.0147, 0.4787, 0.653], ["Sn", "4a", 0.2318, 0.4242, 0.9845], ["Sn", "4a", 0.2364, 0.4487, 0.322], ["S", "4a", 0.0059, 0.1013, 0.7385], ["S", "4a", 0.0018, 0.614, 0.5518], ["S", "4a", 0.0246, 0.8815, 0.2283], ["S", "4a", 0.0334, 0.8687, 0.4617], ["S", "4a", 0.2305, 0.8625, 0.8528], ["S", "4a", 0.2316, 0.6282, 0.1594], ["S", "4a", 0.2365, 0.6178, 0.9506], ["S", "4a", 0.2421, 0.6422, 0.3575]], "relaxed_in": "r²SCAN+rVV10", "starting_structure": "a measured one from the Crystallography Open Database"}, "notes_on_the_results": {"notes": ["Band gap in PBEsol-1/2, by VASP, on the structure that r²SCAN+rVV10 gave: 2.35 eV, direct, at Γ.", "In plain PBEsol, the valence top's projection on the atoms' orbitals is 82% S p. Half an electron was taken from S 3p.", "The radius was scanned on a coarser k-mesh, where plain PBEsol gives a gap of 1.57 eV. With S 3p's potential cut off at 1.57, 1.83 and 2.14 Å, the gap is 2.17, 2.34 and 2.28 eV, so 1.90 Å was taken, at the peak of a curve through those.", "With the correction, Hg 5d holds 19% of the top on that mesh, short of the quarter from which a shell is corrected. Correcting it too would give 2.51 eV there, in place of 2.35. That threshold is only a convention, and a like crystal may fall on its other side.", "With the correction, the projection is 71% S p and 20% Hg d at the valence top, and 38% Sn s, 36% S p and 16% S s at the conduction bottom. Both edges have much S p in them. The correction lowers all of a shell's orbitals alike, so the method is unreliable for such a gap.", "Band gap in r²SCAN+rVV10 itself, by our DFT code in the ground state: 1.99 eV, direct, at Γ."], "on_the_method": {"caveats": ["With the correction, the projection is 71% S p and 20% Hg d at the valence top, and 38% Sn s, 36% S p and 16% S s at the conduction bottom. Both edges have much S p in them. The correction lowers all of a shell's orbitals alike, so the method is unreliable for such a gap."]}}, "run_times": {"this_calculation": ["VASP, PBEsol-1/2 ground state and band-edge search, with the coarser runs that choose the correction (56 atoms, 8 k-points): 2.3 h on 60 vCPUs (AMD EPYC)."]}}